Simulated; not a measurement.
{"formula": "AgTi2(PO4)3", "space_group": "R-3c", "property": "spin–orbit splittings at the band edges", "method": {"name": "r²SCAN with spin–orbit coupling", "program": "dft", "known_error": "In our tests on 11 semiconductors with no atom heavier than tellurium, r²SCAN's split-off energies were typically 5% under the measured ones (in Carrier and Wei, arXiv:cond-mat/0403409), while its gaps are usually too narrow, and its spin splittings have had only one test against measurement (Sakano et al., arXiv:1205.3005)."}, "notes": ["The bands, and so the gap, were made self-consistent with spin–orbit coupling, with no atom moved.", "The crystal has an inversion, which with time reversal keeps every level twofold, so no band's spins are split.", "Coordinates of k are in the reciprocal axes of the conventional cell.", "The remaining notes are on the crystal's structure and ground state.", "r²SCAN puts Cu's and Ag's filled d levels too high, so such a compound's gap is typically 0.8 to 1.5 eV too narrow, and can close."], "structure": {"cell": {"a": 8.536, "c": 22.074}, "sites": [["Ag", "6b", 0, 0, 0], ["Ti", "12c", 0, 0, 0.1455], ["P", "18e", 0.2859, 0, 0.25], ["O", "36f", 0.0269, 0.1981, 0.1935], ["O", "36f", 0.0285, 0.1935, 0.9098]], "relaxed_in": "r²SCAN", "starting_structure": "a calculated one from the Materials Cloud three-dimensional crystals database, as copied in the data set Massive Atomic Diversity"}, "values": {"r²SCAN_gap_without_the_coupling_eV": 2.32, "r²SCAN_gap_with_the_coupling_eV": 2.25, "valence_top_at": "Γ", "conduction_bottom_at": "near k = (0.21, 0.17, 0.04)", "valence_spin_splitting_meV": 0, "valence_spin_splitting_coefficient_α_eV_Å": 0, "conduction_spin_splitting_meV": 0, "conduction_spin_splitting_coefficient_α_eV_Å": 0}, "ground_state": {"method": "r²SCAN", "program": "dft", "energy_above_hull_meV_per_atom": 0, "magnetic_order": "none"}, "notes_on_the_results": {"notes": ["Without the coupling, neither edge is a threefold level that lies clear of the other bands, so no split-off energy is given."]}, "run_times": {"this_property": ["r²SCAN+SOC single point with band energies (36 atoms, 25 k-points, with a search for the band edges over many further k-points): 20 s on 16 vCPUs (AMD EPYC)."]}}